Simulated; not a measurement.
{"formula": "C16H20Cu2MgN2O22", "space_group": "P-1", "property": "refractive index and optical absorption", "method": {"name": "r²SCAN+rVV10 by independent particles, moved to HSE06's gap, without excitons, local fields, phonons or spin–orbit coupling", "program": "dft", "known_error": "We have no test on magnets, and in our tests on 54 other crystals with direct gaps over 1.2 eV, it missed the refractive index measured below the gap by 3% on average."}, "notes": ["In a magnet one shift for all transitions is crude, and those within an ion's own shell, which colour many such crystals, are missing. Local fields would lower the index and the absorption most for light polarised perpendicular to its chains.", "The onsets share the error of HSE06's gap. In our tests on nine magnetic oxides of copper, HSE06's gap was always wider than the measured one, by 1.4 eV on average.", "Coordinates of k are in the reciprocal axes of the conventional cell.", "The remaining notes are on the crystal's structure and ground state.", "r²SCAN binds monovalent Cu in oxides too weakly against divalent Cu and the metal, by about 0.1 eV for each Cu atom in our test against measurement. So it makes Cu₂O unstable against CuO and Cu, though the real one is stable.", "Without a U, the gap in r²SCAN+rVV10 of a compound with moments on an open d shell can be several times too narrow.", "r²SCAN+rVV10 can choose the wrong magnetic order, or give one to a crystal that really has none."], "values": {"refractive_index_at_long_wavelengths": 1.77, "electronic_permittivity": 3.14, "refractive_index_at_589_nm": 1.83, "refractive_index_at_589_nm_by_polarisation": {"at 52° from b": 1.49, "at 22° from c": 1.9, "at 38° from b": 2.04}, "birefringence_at_long_wavelengths": 0.473, "birefringence_at_589_nm": 0.546, "abbe_number": 18, "onset_of_direct_absorption_at_1_per_μm_eV": 3.66, "onset_above_band_gap_eV": 0.06, "onset_of_direct_absorption_at_10_per_μm_eV": 3.71, "direct_absorption_at_589_nm_per_μm": 0, "efficiency_of_an_ideal_solar_cell_0.5_μm_thick_by_direct_absorption_percent": 0.7}, "structure": {"cell": {"a": 4.988, "b": 9.679, "c": 12.526, "alpha": 75.08, "beta": 76.29, "gamma": 82.07}, "sites": [["N", "2i", 0.2947, 0.5621, 0.3037], ["H", "2i", 0.0021, 0.4719, 0.1902], ["H", "2i", 0.0736, 0.3575, 0.0241], ["H", "2i", 0.1605, 0.0182, 0.1892], ["H", "2i", 0.2252, 0.2347, 0.8815], ["H", "2i", 0.2223, 0.1495, 0.7904], ["H", "2i", 0.2641, 0.3737, 0.5046], ["H", "2i", 0.2536, 0.4683, 0.9296], ["H", "2i", 0.3248, 0.7644, 0.9532], ["H", "2i", 0.3686, 0.7869, 0.0665], ["H", "2i", 0.3513, 0.0992, 0.0803], ["Cu", "2i", 0.454, 0.0124, 0.3844], ["Mg", "1a", 0, 0, 0], ["C", "2i", -0.0065, 0.4039, 0.274], ["C", "2i", 0.0038, 0.8524, 0.3908], ["C", "2i", 0.0184, 0.7661, 0.5076], ["C", "2i", 0.1415, 0.3504, 0.4516], ["C", "2i", 0.14, 0.436, 0.3444], ["C", "2i", 0.1621, 0.7137, 0.6898], ["C", "2i", 0.1781, 0.7982, 0.5773], ["C", "2i", 0.3034, 0.7431, 0.7736], ["O", "2i", 0.1622, 0.0695, 0.1109], ["O", "2i", 0.1842, 0.9405, 0.3337], ["O", "2i", 0.1948, 0.1636, 0.6486], ["O", "2i", 0.2373, 0.1381, 0.8687], ["O", "2i", 0.2178, 0.3676, 0.9559], ["O", "2i", 0.2749, 0.6591, 0.87], ["O", "2i", 0.2618, 0.6434, 0.2135], ["O", "2i", 0.3248, 0.8386, 0.9947], ["O", "2i", 0.3329, 0.9067, 0.5387], ["O", "2i", 0.4472, 0.8497, 0.7512], ["O", "2i", 0.4478, 0.5827, 0.3608]], "relaxed_in": "r²SCAN+rVV10", "starting_structure": "a measured one from the Crystallography Open Database"}, "ground_state": {"method": "r²SCAN+rVV10", "program": "dft", "energy_above_hull_meV_per_atom": 209, "magnetic_order": "antiferromagnetic"}, "notes_on_the_results": {"notes": ["Every transition is moved up by 1.69 eV, which makes the least direct gap 3.62 eV, as in HSE06. The band gap in HSE06 is 3.60 eV, and without phonons nothing is absorbed between the two.", "The transition across r²SCAN+rVV10's least direct gap, at the zone-boundary point k = (0, 0, 0.5), is forbidden or nearly so: its Kane energy 2|p|²/m is under 0.01 eV. The first transition at that point whose mean Kane energy is 1 eV or more lies 2.91 eV higher. But absorption is strong just above that gap, so the transition across the least direct gap doesn't describe the edge.", "Some polarisation reaches 1 per μm at 3.62 eV, and at 4.37 eV all of them do, a spread of 0.75 eV. The first polarisation lies at 20° from a and the last at 53° from b, 71° apart. In between, the strongest absorption falls back to 1.6 per μm, at 3.83 eV.", "Up to 11 eV, the mean ε₂, smoothed by 0.1 eV, has peaks of 0.81 at 3.8 eV, 4.3 at 4.6 eV, 3.1 at 6.4 eV and 2.1 at 7.2 eV.", "The remaining notes are on the crystal's structure and ground state.", "Its volume ends 6% smaller than in the measured structure from which it began. The calculation leaves out thermal and zero-point expansion."]}, "run_times": {"this_property": ["HSE06 single point with band energies (63 atoms, 20 k-points, bands at 6 k-points, spin-polarised): 85 s on 32 vCPUs (AMD EPYC).", "r²SCAN+rVV10 single point with independent-particle optics (63 atoms, 84 k-points, 42-point k-mesh for the optics, 280 bands, k·p interpolation between the k-points, spin-polarised): 4.1 min on 16 vCPUs (AMD EPYC).", "r²SCAN+rVV10 single point with independent-particle optics (63 atoms, 84 k-points, 1 k-point for the optics, 80 empty bands, spin-polarised): 5.5 min on 16 vCPUs (AMD EPYC).", "Together these used 3.3 vCPU-hours."]}}